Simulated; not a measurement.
{"formula": "UAmS3", "space_group": "Pnma", "property": "relaxed structure and formation energy", "method": {"name": "r²SCAN", "program": "dft", "known_error": "On compounds of Pa to Cm in our tests, with or without rVV10, it missed over 50 measured formation enthalpies by 0.07 to 0.08 eV per atom and 147 volumes by 2.2% on average."}, "notes": ["DFT took every step of the relaxation. No distortion of lower symmetry was looked for, except any that an order of spins or orbitals brings, so the crystal may be unstable against one.", "The values with spin–orbit coupling rest on a further run, with no atom moved and the spins started along c. All the others leave it out. With Pa to Cm we haven't tested the coupling's effect on the formation energy against measurement, and it can differ much between functionals and between programs.", "The hull is built from a list of measured and predicted phases of these elements, in the same method. Most of those were relaxed by a learned potential and then loosely by DFT, which in a few left the potential's cell as it was.", "In our tests the cohesive energies of Th to Cm missed by up to 1 eV per atom.", "The density takes Am's mass number as 243.", "The states at the Fermi level are averaged over about 0.1 eV.", "A label such as S1 counts that element's sites, in the structure's order.", "Rough estimates, from structures that learned potentials relaxed, put some other structures of this formula higher, and DFT didn't calculate them.", "Nearly all the compounds of Am from which the hull is built are copies of like elements' compounds, so a missing competing phase is likelier than usual.", "A partly filled 5f shell has several states in r²SCAN, and a calculation can end in one that is up to 0.1 eV per atom above the lowest, with another gap and another ranking of the magnetic orders. In our tests against measurement, r²SCAN bound trivalent americium too weakly, by about 0.8 eV for each Am atom, and tetravalent by 0.4. So it can make americium divalent where it really isn't.", "r²SCAN can give a metal moments that are too large, or that the real one lacks, and can choose the wrong order."], "caution": "Some of these results are doubtful; see the notes after them.", "structure": {"cell": {"a": 7.508, "b": 4.034, "c": 15.213}, "sites": [["U", "4c", 0.238, 0.25, 0.0415], ["Am", "4c", 0.3794, 0.25, 0.7894], ["S", "4c", 0.1276, 0.25, 0.4357], ["S", "4c", 0.3379, 0.25, 0.2167], ["S", "4c", 0.4878, 0.25, 0.5992]], "relaxed_in": "r²SCAN", "before_relaxation": {"source": "a guess, made by putting other elements into another crystal's structure, with its cell estimated from like compounds, by learned potentials and a fit to DFT's volumes", "space_group": "Pnma", "cell": {"a": 7.508, "b": 3.99, "c": 15.389}, "sites": [["U", "4c", 0.2391, 0.25, 0.0406], ["Am", "4c", 0.3666, 0.25, 0.7912], ["S", "4c", 0.1264, 0.25, 0.4311], ["S", "4c", 0.3498, 0.25, 0.2186], ["S", "4c", 0.4894, 0.25, 0.6064]]}}, "values": {"formation_energy_eV_per_atom": -2.06, "energy_above_hull_meV_per_atom": 0, "cohesive_energy_eV_per_atom": 5.38, "band_gap_eV": 0.0, "states_at_fermi_level_per_eV_per_atom": 0.54, "unenhanced_sommerfeld_coefficient_mJ_per_K2_per_mol_of_atoms": 1.26, "density_g_per_cm3": 8.32, "volume_Å3_per_atom": 23.04, "magnetic_order": "ferromagnetic", "kind_of_order_is_decided_in_this_method": true, "net_moment_μB_per_formula_unit": 9.0, "formation_energy_with_spin_orbit_eV_per_atom": -2.056, "band_gap_with_spin_orbit_eV": 0.0, "states_at_fermi_level_with_spin_orbit_per_eV_per_atom": 0.79, "dimensions_of_bonding": 3, "is_polar": false, "nearest_neighbours_Å": {"U–S": 2.77, "Am–S": 2.82}, "neighbours": {"U": "7 S at 2.77 to 2.95 Å", "Am": "8 S (7 at 2.82 to 3.01 and 1 at 3.39 Å)", "S1": "3 U (2 at 2.77 and 1 at 2.95 Å) and 2 Am at 3.00 Å", "S2": "1 U at 2.77 Å and 4 Am (2 at 2.82 and 2 at 2.93 Å)", "S3": "3 U (2 at 2.78 and 1 at 2.85 Å) and 2 Am at 3.01 and 3.39 Å"}, "shortest_distances_of_other_pairs_Å": {"Am–Am": 3.94, "U–Am": 3.98}, "lowest_mixture_of_other_formulas": [{"formula": "U2AmS5", "space_group": "P2_1/c", "share_of_atoms": 0.8, "formation_energy_eV_per_atom": -1.986, "structure_is_by_analogy": true}, {"formula": "AmS", "space_group": "Fm-3m", "share_of_atoms": 0.2, "formation_energy_eV_per_atom": -2.256, "structure_is_by_analogy": true}], "energy_above_that_mixture_meV_per_atom": -20}, "notes_on_the_results": {"notes": ["Two compounds that might be among its lowest competing phases, U₄Am₁₁S₂₂ (structure by analogy, space group C2/m, with 37 atoms in its primitive cell) and U₂AmS₅ (structure by analogy, space group Pna2_1, with 32 atoms in its primitive cell), went uncalculated, so the energy above the hull may be too low.", "Through its 7 S, U shares a face with 1 Am, edges with 6 U and 4 Am, and corners with 5 Am. Through its 8 S, Am shares faces with 1 U and 4 Am, edges with 4 U, and corners with 5 U and 4 Am.", "The formation energy is relative to α-U, distorted double hcp Am (antiferromagnetic in r²SCAN, unlike the real metal) and orthorhombic S₈.", "The relaxed crystal is itself among the listed phases, one built by analogy with a form of UPuS₃.", "The moments on uranium and americium are the spins alone, without the orbital moment, which opposes the spin and is usually as large or larger. The real moments on uranium and americium, and their order, may be quite different, or they may vanish.", "Uranium and americium have no stable isotopes, so this crystal is radioactive.", "r²SCAN puts the filled 5f levels of uranium and americium too high and the empty ones too low, which can close a gap, and then makes its magnetic order unreliable.", "Spin–orbit coupling's change in the states at the Fermi level is so large that it may come from a sharp peak in the density of states, and is then unreliable."]}, "run_times": {"relaxation_and_ground_state": ["r²SCAN single point (20 atoms, 24 k-points, spin-polarised): 3.5 min on 4 vCPUs (Intel Xeon).", "r²SCAN single point, 18 runs (spin-polarised): from 89 s (20 atoms, 96 k-points, light settings) to 34 min (40 atoms, 48 k-points, light settings) on 16 vCPUs, summing to 2.9 h.", "r²SCAN relaxation, 2 runs (20 atoms, 80 k-points, spin-polarised): 9.3 min (10 steps) and 12 min (6 steps) on 16 vCPUs (Intel Xeon).", "r²SCAN single point with band energies, 2 runs (20 atoms, 216 k-points, spin-polarised): 4.9 min (bands at 4 k-points) and 5.1 min (bands at 112 k-points) on 16 vCPUs (Intel Xeon).", "r²SCAN single point with density of states (20 atoms, 40 k-points, 320-point k-mesh for the density of states, spin-polarised): 2.8 min on 16 vCPUs (Intel Xeon).", "r²SCAN+SOC single point with density of states (20 atoms, 40 k-points, 320-point k-mesh for the density of states): 23 min on 16 vCPUs (Intel Xeon).", "Together these used 61 vCPU-hours."]}}